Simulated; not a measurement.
{"formula": "SrCu5Ga7", "space_group": "Imm2", "property": "electric field gradients and quadrupole couplings", "method": {"name": "r²SCAN", "program": "dft", "known_error": "In our tests on 74 crystals, 83 quadrupole couplings of various elements lay typically 10% from the measured ones, and within 25% four times in five, though small ones can be far off."}, "notes": ["The gradients are for atoms at rest. Vzz is the tensor's principal value of largest size. A coupling is the size of eQVzz/h, for the isotope's tabulated quadrupole moment Q (Stone, IAEA, INDC(NDS)-0833, 2021). A site's number counts its element's sites in the structure's order."], "caution": "Some of these results are doubtful; see the notes after them.", "structure": {"cell": {"a": 5.175, "b": 8.82, "c": 8.698}, "sites": [["Sr", "2a", 0, 0, 0], ["Cu", "2b", 0, 0.5, 0.2699], ["Cu", "8e", 0.2476, 0.2505, 0.7491], ["Ga", "2a", 0, 0, 0.3534], ["Ga", "2a", 0, 0, 0.652], ["Ga", "2b", 0, 0.5, 0.735], ["Ga", "4d", 0, 0.2863, 0.4926], ["Ga", "4d", 0, 0.3497, 0.0113]], "relaxed_in": "r²SCAN", "starting_structure": "a calculated one from the Alexandria database"}, "values": {"sites": {"Sr": {"Vzz_1e21_V_per_m2": 1.33, "asymmetry": 0.98, "isotope": "87Sr", "quadrupole_coupling_size_MHz": 9.8, "highest_NQR_line_MHz": 1.5}, "Cu1": {"Vzz_1e21_V_per_m2": 2.19, "asymmetry": 0.72, "Vzz_axis": "along c", "isotope": "63Cu", "quadrupole_coupling_size_MHz": 11.7, "highest_NQR_line_MHz": 6.32}, "Cu2": {"Vzz_1e21_V_per_m2": 1.5, "asymmetry": 0.79, "Vzz_axis": "at 38° to its shortest bond (to Ga)", "isotope": "63Cu", "quadrupole_coupling_size_MHz": 7.99, "highest_NQR_line_MHz": 4.4}, "Ga1": {"Vzz_1e21_V_per_m2": 5.77, "asymmetry": 0.81, "isotope": "69Ga", "quadrupole_coupling_size_MHz": 23.9, "highest_NQR_line_MHz": 13.2}, "Ga2": {"Vzz_1e21_V_per_m2": -4.39, "asymmetry": 0.66, "isotope": "69Ga", "quadrupole_coupling_size_MHz": 18.2, "highest_NQR_line_MHz": 9.73}, "Ga3": {"Vzz_1e21_V_per_m2": 4.8, "asymmetry": 0.12, "isotope": "69Ga", "quadrupole_coupling_size_MHz": 19.9, "highest_NQR_line_MHz": 9.96}, "Ga4": {"Vzz_1e21_V_per_m2": 5.88, "asymmetry": 0.39, "isotope": "69Ga", "quadrupole_coupling_size_MHz": 24.3, "highest_NQR_line_MHz": 12.5}, "Ga5": {"Vzz_1e21_V_per_m2": 5.57, "asymmetry": 0.11, "isotope": "69Ga", "quadrupole_coupling_size_MHz": 23.0, "highest_NQR_line_MHz": 11.5}}}, "ground_state": {"method": "r²SCAN", "program": "dft", "energy_above_hull_meV_per_atom": 60, "magnetic_order": "none"}, "notes_on_the_results": {"notes": ["By Löwdin's projections, Cu1's d orbitals hold 9.73 electrons, and dxy + dx²−y² − (dxz + dyz)/2 − dz² is +0.02, with z along the axis of Vzz; Cu2's d orbitals hold 9.71 electrons, and dxy + dx²−y² − (dxz + dyz)/2 − dz² is +0.02, with z along the axis of Vzz. These counts move charge from anions to cations, so they compare only between sites with like neighbours, and to about 0.03 electron. A positive imbalance makes Vzz more positive, but uneven p orbitals, which aren't counted, often outweigh it.", "At Sr, Ga1, Ga2, Ga3, Ga4 and Ga5, a coarser mesh of k-points may change the gradient by up to a quarter, or by 0.04 × 10²¹ V/m² where it is small.", "Where the asymmetry is near 1, Vzz's sign and axis say little."]}, "run_times": {"this_property": ["r²SCAN single point with electric field gradients, 2 runs (13 atoms): 23 s (500 k-points) and 47 s (1,152 k-points) on 16 vCPUs (AMD EPYC).", "r²SCAN single point (13 atoms, 500 k-points): 33 s on 16 vCPUs (AMD EPYC).", "Together these used 27 vCPU-minutes."]}}